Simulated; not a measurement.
{"formula": "Mn2AlSi", "space_group": "I4/mmm", "property": "phonon spectrum", "method": {"name": "harmonic phonons by finite displacements in r²SCAN", "program": "The DFT code for the forces and phonopy 4.13 for the interpolation, with our own scripts for the force constants and sums", "known_error": "In our tests on crystals that r²SCAN makes magnetic metals, the highest optical frequency at Γ, without any longitudinal shift, was typically 4% from the measured one and at worst 19% (12 crystals), but it gave a stable ferromagnet (hcp Co) a large imaginary mode in two programs."}, "notes": ["The force constants are from frozen waves at 10 distinct wavevectors, on a superlattice that is at least 10 Å across.", "The electrons are smeared by 0.15 eV, which weakens any anomaly that comes from the Fermi surface.", "The sums over the modes are given whether or not the crystal survives to each temperature, and leave out anharmonicity, thermal expansion, the electrons' part and the spins' part.", "The k-points can move a metal's low modes far: in our tests a denser mesh raised one by half in one metal, and made a large imaginary one real in another.", "An instability that the Fermi surface causes between the calculated wavevectors could be missed, as could a weak one to a uniform strain.", "The Debye temperature is that of a Debye spectrum with the same mean frequency, and can lie far from the usual one, which rests on the sound waves.", "The dispersion's lines are in the reciprocal axes of the conventional cell, and run from Γ up to the wave that doubles the primitive cell. A point with * is interpolated, which is least sure for the lowest branches, and can make a real mode imaginary.", "Wavevectors q are in the reciprocal axes of the conventional cell.", "The remaining notes are on the crystal's structure and ground state.", "r²SCAN can give a metal moments that are too large, or that the real one lacks, and can choose the wrong order."], "structure": {"cell": {"a": 3.781, "c": 7.2}, "sites": [["Mn", "4d", 0, 0.5, 0.25], ["Al", "2a", 0, 0, 0], ["Si", "2b", 0, 0, 0.5]], "relaxed_in": "r²SCAN", "starting_structure": "a calculated one from the Alexandria database"}, "values": {"has_imaginary_modes": false, "highest_frequency_cm-1": 376, "optical_frequencies_at_gamma_cm-1": [160, 261, 261, 282, 282, 295, 347, 347, 366], "frequencies_at_zone_boundary_cm-1": {"q = (1/2, 1/2, 0)": [120, 135, 164, 200, 218, 242, 247, 265, 278, 327, 362, 376], "q = (1/2, 0, 1/2)": [132, 163, 190, 206, 208, 210, 285, 298, 306, 322, 326, 351], "q = (0, 0, 1)": [154, 154, 189, 201, 221, 221, 227, 257, 257, 303, 375, 375]}, "dispersion_cm-1": {"(ζ, 0, 0)": {"ζ = 0": [0, 0, 0, 160, 261, 261, 282, 282, 295, 347, 347, 366], "ζ = 1/4*": [94, 101, 121, 152, 239, 262, 263, 274, 303, 335, 352, 358], "ζ = 1/2": [130, 171, 183, 186, 216, 220, 284, 286, 296, 327, 338, 340], "ζ = 3/4*": [144, 157, 170, 218, 233, 242, 252, 252, 278, 313, 353, 361], "ζ = 1": [154, 154, 189, 201, 221, 221, 227, 257, 257, 303, 375, 375]}, "(ζ, ζ, 0)": {"ζ = 0": [0, 0, 0, 160, 261, 261, 282, 282, 295, 347, 347, 366], "ζ = 1/8*": [49, 66, 107, 151, 257, 262, 263, 270, 305, 339, 352, 361], "ζ = 1/4": [81, 132, 142, 193, 220, 233, 250, 288, 305, 315, 357, 362], "ζ = 3/8*": [103, 141, 179, 190, 209, 246, 247, 266, 290, 318, 360, 372], "ζ = 1/2": [120, 135, 164, 200, 218, 242, 247, 265, 278, 327, 362, 376]}, "(0, 0, ζ)": {"ζ = 0": [0, 0, 0, 160, 261, 261, 282, 282, 295, 347, 347, 366], "ζ = 1/4*": [51, 51, 71, 184, 258, 258, 276, 276, 292, 354, 354, 364], "ζ = 1/2": [98, 98, 121, 219, 248, 248, 266, 266, 282, 345, 365, 365], "ζ = 3/4*": [136, 136, 156, 229, 232, 232, 251, 260, 260, 312, 373, 373], "ζ = 1": [154, 154, 189, 201, 221, 221, 227, 257, 257, 303, 375, 375]}}, "density_of_states": {"bin_width_cm-1": 20, "percent_of_modes": [0, 0, 0, 1, 1, 3, 6, 6, 7, 6, 7, 7, 12, 8, 9, 3, 7, 13, 3]}, "mean_frequency_cm-1": 246, "mean_frequency_by_element_cm-1": {"Mn": 203, "Al": 302, "Si": 274}, "debye_temperature_of_the_mean_frequency_K": 471, "widest_gap_cm-1": 0, "zero_point_energy_meV_per_atom": 45.7, "vibrational_free_energy_meV_per_atom": {"50 K": 46, "100 K": 44, "200 K": 33, "298 K": 13, "600 K": -89, "1000 K": -283}, "vibrational_entropy_J_per_K_mol_atoms": {"50 K": 0.8, "100 K": 5.0, "200 K": 15.5, "298 K": 23.7, "600 K": 40.0, "1000 K": 52.5}, "isochoric_heat_capacity_J_per_K_mol_atoms": {"50 K": 2.6, "100 K": 10.4, "200 K": 19.1, "298 K": 22.0, "600 K": 24.2, "1000 K": 24.7}, "isochoric_specific_heat_at_298_K_J_per_g_K": 0.534, "mean_on_site_force_constant_N_per_m": {"Mn": 147, "Al": 153, "Si": 129}, "rms_displacement_along_one_axis_at_298_K_Å": {"Mn": 0.071, "Al": 0.071, "Si": 0.071}, "rms_displacement_along_one_axis_at_0_K_Å": {"Mn": 0.041, "Al": 0.048, "Si": 0.048}, "rms_displacement_by_axis_at_298_K_Å": {"Mn": {"c": 0.076, "perpendicular to c": 0.068}, "Al": {"c": 0.069, "perpendicular to c": 0.072}, "Si": {"c": 0.076, "perpendicular to c": 0.068}}}, "ground_state": {"method": "r²SCAN", "program": "dft", "energy_above_hull_meV_per_atom": 33, "magnetic_order": "antiferromagnetic"}, "notes_on_the_results": {"notes": ["The zone's boundary is listed only where a wave doubles the cell. The softest mode there has 81% of its kinetic energy on Mn and 18% on Al, and moves the atoms mostly along c.", "The spectrum has no gap wider than 6 cm⁻¹.", "The forces are those of its calculated antiferromagnetic order at 0 K."]}, "run_times": {"this_property": ["r²SCAN single point, 29 runs (spin-polarised): from 15 s (8 atoms, 1,536 k-points) to 7.1 min (16 atoms, 768 k-points) on 16 vCPUs (Intel Xeon), summing to 1.8 h.", "phonopy, phonon spectrum and thermal properties from given force constants (4 atoms): 2 s on 4 vCPUs (AMD EPYC).", "phonopy, phonon density of states from given force constants (4 atoms): 2 s on 4 vCPUs (AMD EPYC).", "phonopy, phonon dispersion from given force constants (4 atoms): 1 s on 4 vCPUs (AMD EPYC).", "Together these used 29 vCPU-hours."]}}